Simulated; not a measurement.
{"formula": "HgAl2TeSe3", "space_group": "P1", "property": "refractive index and optical absorption", "method": {"name": "r²SCAN+rVV10 by independent particles, moved to HSE06's gap, without excitons, local fields, phonons or spin–orbit coupling", "program": "dft", "known_error": "In our tests on 54 crystals with direct gaps over 1.2 eV, it missed the refractive index measured below the gap by 3% on average, while Abbe numbers were about a quarter too high, and absorption near the edge was often only half the measured."}, "notes": ["If p, d or f levels of Hg and Te form a band edge, spin–orbit coupling mixes them, which can shrink the spread between polarisations.", "The onsets share the error of HSE06's gap. In our tests on 150 semiconductors to which it gave 1 to 4 eV, HSE06 missed the measured gap by 0.3 eV on average, and was up to about 1 eV too narrow in ionic ones.", "The remaining notes are on the crystal's structure and ground state.", "The gap in r²SCAN+rVV10 is typically 20 to 30% too narrow, by our tests.", "With spin–orbit coupling a gap in r²SCAN+rVV10 is usually too narrow, so it needn't be nearer the real one than the gap without."], "caution": "Some of these results are doubtful; see the notes after them.", "values": {"refractive_index_at_long_wavelengths": 2.62, "electronic_permittivity": 6.84, "refractive_index_at_589_nm": 2.9, "refractive_index_at_589_nm_by_polarisation": {"at 63° from b": 2.82, "at 20° from c": 2.88, "at 43° from a": 3.0}, "birefringence_at_long_wavelengths": 0.101, "birefringence_at_589_nm": 0.183, "abbe_number": null, "onset_of_direct_absorption_at_1_per_μm_eV": 2.32, "onset_above_band_gap_eV": 0.14, "onset_of_direct_absorption_at_10_per_μm_eV": 2.98, "direct_absorption_at_589_nm_per_μm": 0, "efficiency_of_an_ideal_solar_cell_0.5_μm_thick_by_direct_absorption_percent": 15.8}, "structure": {"cell": {"a": 5.852, "b": 5.915, "c": 6.811, "alpha": 114.11, "beta": 114.37, "gamma": 91.34}, "sites": [["Hg", "1a", 0, 0, 0], ["Al", "1a", 0.2392, 0.737, 0.4954], ["Al", "1a", 0.4991, 0.5194, 0.0155], ["Te", "1a", 0.6056, 0.1471, 0.7153], ["Se", "1a", 0.1328, 0.5971, 0.739], ["Se", "1a", 0.4052, 0.4097, 0.2806], ["Se", "1a", 0.871, 0.8688, 0.2816]], "relaxed_in": "r²SCAN+rVV10", "starting_structure": "a calculated one from the Open Quantum Materials Database"}, "ground_state": {"method": "r²SCAN+rVV10", "program": "dft", "energy_above_hull_meV_per_atom": 43, "magnetic_order": "none"}, "notes_on_the_results": {"notes": ["Every transition is moved up by 0.46 eV, which makes the least direct gap 2.18 eV, as in HSE06. That is also its band gap.", "The transition across r²SCAN+rVV10's least direct gap, at Γ, is allowed: its Kane energy 2|p|²/m is 2.44 eV, as a mean over polarisations. Another strong transition lies only 0.15 eV higher, and isn't counted.", "Some polarisation reaches 1 per μm at 2.20 eV, and at 2.50 eV all of them do, a spread of 0.30 eV. The first polarisation lies at 23° from a and the last at 60° from c, 86° apart.", "Up to 9 eV, the mean ε₂, smoothed by 0.1 eV, has peaks of 7.1 at 3.5 eV and 9.9 at 5.9 eV.", "The mean index rises by 0.3062 from 656 to 486 nm, for an Abbe number of 6.2, which doesn't count, since the crystal absorbs at or near those wavelengths.", "Sunlight (AM1.5G) offers 11.0 mA/cm² above the band gap of 2.18 eV, of which a film 500 nm thick on a mirror, with no reflection at its front, absorbs 9.2. With only the radiative loss of a perfect absorber with that gap, a film's efficiency would be 15.8%.", "Spin–orbit coupling, which is left out, narrows the least direct gap by 0.14 eV, and may move the onsets by as much. The absorption at 589 nm could then be much stronger."]}, "run_times": {"this_property": ["HSE06 single point with band energies (7 atoms, 4×4×4 k-mesh, bands at 3 k-points): 43 s on 16 vCPUs (Intel Xeon).", "r²SCAN+rVV10 single point with independent-particle optics (7 atoms, 100 k-points, 80 bands, k·p interpolation between the k-points): 1.7 min on 4 vCPUs (Intel Xeon).", "r²SCAN+rVV10 single point with independent-particle optics (7 atoms, 100 k-points, 1 k-point for the optics, 14 empty bands): 2.0 min on 4 vCPUs (Intel Xeon).", "Together these used 27 vCPU-minutes."]}}